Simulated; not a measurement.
{"property": "migration barrier, by several methods", "host": "SnO2", "host_structure": "rutile", "defect": "interstitial F", "charge": 1, "unpaired_electrons": 0, "definition": "The highest point of the lowest path that was found on which the guest can travel without end in at least one direction, counted from the defect's lowest form (a form is a relaxed local minimum), at a fixed charge and spin. As for diffusion in equilibrium, the path needn't pass through that form, though a guest that starts there has to get out of it first. The guest may take a host atom's site while that atom stays beside it (within 3.3 Å for the lowest form, unless the path has a lower one, and about 4.7 Å on the way, or 0.3 Å more in the larger cell). It leaves out the energy to form the defect, and any trapping at others. That path is r²SCAN's, for travel along [1 1 0]. A rough first look in r²SCAN tried the charges +1 and −1. This one was taken as the lowest of those over part of the gap. It needn't be the stable one at a given Fermi level.", "in_every_method": "The structures are r²SCAN's, in fixed supercells on the host's r²SCAN lattice, and the other methods' values are at those. A method shares the doubts of those that it builds on. There is no zero-point, thermal or spin–orbit term, and the two functionals have no added dispersion term. The values are for supercells with no spin polarisation, and a state with opposite moments on two parts of the defect can be lower. A charged cell has a uniform background, and no correction, which would nearly cancel in a barrier.", "check_against_measurements": "The only measured barriers of interstitials in oxides were of H, Li and He in TiO₂, SnO₂ and In₂O₃. The methods agreed far better with each other than with those. The search can miss a lower form or path, which no later method would mend, and a measured barrier can include trapping or be along a harder direction.", "methods": [{"method": "r²SCAN", "program": "dft", "how": "Plane-wave PAW DFT, on the host's r²SCAN lattice, with the supercell fixed and all atoms free. Forms were relaxed from many starts and joined by climbing-image elastic bands, in r²SCAN at 420 eV, in 72 sites with one mean-value k-point. The search then went on from its low forms and hops in 270 sites with one mean-value k-point. In all it took 120 relaxations and 103 bands in r²SCAN. r²SCAN's barrier is from single points on the deciding structures, at 520 eV with 2×2×2 k-points. Those runs were made earlier, and aren't among the times below.", "known_error": "It missed 5 measured barriers in oxides by 0.42 eV on average (at worst 1.16 too low).", "barrier_eV": 1.61}, {"method": "HSE06", "program": "dft", "how": "r²SCAN's value, plus the change from r²SCAN to HSE06 in self-consistent single points, in 72 sites at 520 eV with one mean-value k-point.", "known_error": "It missed 5 measured barriers in oxides by 0.44 eV on average (at worst 1.17 too low).", "barrier_eV": 1.99}, {"method": "RPA+ on r²SCAN's orbitals", "program": "dft", "how": "r²SCAN's value, plus the change from r²SCAN to exact exchange with random-phase correlation and a local short-range correction, evaluated once on r²SCAN's orbitals. That is for the whole cell of 72 sites at 500 eV, without the cores' correlation, at the one k-point (½, ½, 0).", "known_error": "It missed 5 measured barriers in oxides by 0.47 eV on average (at worst 1.16 too low). Another k-point moved its change by up to 0.24 eV in a test with a small gap, and by 0.03 or less in four others.", "barrier_eV": 1.72, "each_run_with_its_scf": ["14.9 minutes on 32 vCPUs, with 20 GiB", "13.8 minutes on 32 vCPUs, with 20 GiB"]}, {"method": "RPA+ on HSE06's orbitals", "program": "dft", "how": "HSE06's value, plus the change from HSE06 to exact exchange with random-phase correlation and a local short-range correction, evaluated once on HSE06's orbitals. That is for the whole cell of 72 sites at 500 eV, without the cores' correlation, at the one k-point (½, ½, 0).", "known_error": "It missed 5 measured barriers in oxides by 0.47 eV on average (at worst 1.16 too low). Other k-points moved its change by up to 0.05 eV in five hops in Si and Ge.", "barrier_eV": 1.8, "each_run_with_its_scf": ["19.2 minutes on 32 vCPUs, with 28 GiB", "20.4 minutes on 32 vCPUs, with 28 GiB"]}, {"method": "CCSD(T) embedded in RPA+", "program": "dft", "how": "The value in RPA+ on HSE06's orbitals, plus the change when coupled cluster with singles, doubles and perturbative triples replaces it for 62 electrons on and around 1 F, 2 O and 4 Sn, in the same cell and at the same k-point. It keeps about 8 to 11 virtual natural orbitals for each occupied one, with an MP2 correction for more. The rest of the crystal stays in RPA+.", "known_error": "It missed 5 measured barriers in oxides by 0.46 eV on average (at worst 1.13 too low). A larger region or more virtual orbitals moved it by up to 0.03 eV in five simple closed-shell hops.", "barrier_eV": 1.84, "each_run_with_its_scf_and_rpa": ["48.0 minutes on 32 vCPUs, with 40 GiB", "45.5 minutes on 32 vCPUs, with 40 GiB"]}], "warnings_in_those_runs": {"correlation_precision": "With these settings, the correlated method runs partly below double precision."}, "structures": {"about": "r²SCAN's places in the smaller cell, in Å, of the atoms near the change, at the minimum and then at the saddle, where like atoms are paired by nearness. The saddle needn't lie beside the minimum, so the arrows needn't show a single hop, and an atom's periodic image may be nearer to the guest than the place that is shown. A star marks CCSD(T)'s region.", "unit_cell_ang": [[4.76, 0.0, 0.0], [0.0, 4.76, 0.0], [0.0, 0.0, 3.2]], "supercell_ang": [[9.52, 0.0, 0.0], [0.0, 9.52, 0.0], [4.76, 4.76, 9.601]], "atoms": ["F* 0.00 0.00 0.00 → -0.32 0.50 -0.39", "O* 2.00 -0.92 1.19 → 0.27 -0.71 0.60", "O* 2.92 -0.17 2.10 → 2.61 -0.62 1.71", "Sn* -1.37 -1.66 0.07 → -1.45 -1.71 0.07", "Sn* 3.52 -1.65 -0.01 → 3.48 -1.57 0.08", "Sn* 1.18 0.87 -1.59 → 1.26 0.95 -1.67", "Sn* 1.12 0.96 1.77 → 1.17 0.84 1.78", "O -0.35 -2.48 1.64 → -0.33 -2.50 1.69", "O -0.33 2.25 -1.50 → -0.24 2.41 -1.58", "O 2.10 -3.15 0.02 → 2.05 -3.05 0.08", "O -2.20 -0.66 -1.51 → -2.28 -0.72 -1.52", "O 2.00 1.70 0.09 → 2.00 1.66 0.09", "O -0.39 2.26 1.66 → -0.33 2.24 1.66", "O -2.17 -0.63 1.65 → -2.24 -0.69 1.66", "O -2.75 1.73 0.08 → -2.73 1.73 0.06", "Sn 3.58 -1.63 3.38 → 3.51 -1.58 3.28", "O 0.23 -0.10 3.25 → 0.18 -0.08 3.32", "O 2.55 -0.65 -1.56 → 2.52 -0.63 -1.51", "O -0.33 -2.47 -1.49 → -0.36 -2.48 -1.50", "O 0.22 -0.11 -3.11 → 0.20 -0.06 -3.12", "O 4.36 -2.48 1.67 → 4.41 -2.51 1.67", "Sn -1.31 3.19 0.08 → -1.27 3.20 0.06", "O 2.05 -3.00 3.26 → 2.05 -3.04 3.27", "Sn 1.12 -3.94 1.66 → 1.14 -3.98 1.68", "Sn -1.26 -1.56 3.26 → -1.28 -1.55 3.28", "O 4.92 -0.15 0.08 → 4.93 -0.11 0.07"]}, "run_times": ["r²SCAN single point, in the DFT code, 2 runs (73 atoms): 8 to 9 s each on 16 vCPUs (AMD EPYC).", "HSE06 single point, in the DFT code, 2 runs (73 atoms): 35 to 39 s each on 16 vCPUs (AMD EPYC).", "RPA+ single point on r²SCAN's orbitals, in the DFT code, 2 runs (73 atoms): 833 to 894 s each on 32 vCPUs (AMD EPYC).", "RPA+ single point on HSE06's orbitals, in the DFT code, 2 runs (73 atoms): 1,152 to 1,223 s each on 32 vCPUs (AMD EPYC).", "CCSD(T) within RPA+ single point on HSE06's orbitals, in the DFT code, 2 runs (73 atoms): 2,731 to 2,885 s each on 32 vCPUs (AMD EPYC)."]}